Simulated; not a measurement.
{"formula": "Na4Cd3PaO8", "space_group": "R-3m", "property": "orbital make-up of the electronic states", "method": {"name": "r²SCAN, with Löwdin's projections of the states", "program": "our DFT code", "known_error": "In our tests on 61 crystals, our DFT code and VASP agreed within 0.05 eV on a centre and 1 point on a share nine times in ten, but another choice of orbitals often changes a share by 10 to 60% of itself, and typically moves a centre by 0.1 eV, or by 0.3 for an early metal's d and 0.7 for a metal's p."}, "notes": ["Our DFT code projects the states on free atoms' orbitals, made orthogonal by Löwdin's method, and our own script averages over energy, so counts and shares are approximate.", "A shell's centre is the mean energy of the middle 80% of its filled states, over all its element's atoms, and its marks are the means around their 10% and 90% points. Its count includes its share of the bonds, so a formally empty shell has one too.", "What a shell has below the lowest energy that is counted, as in the 2s bands of N, O and F, is left out, so its count can be short.", "In our tests against measurement (in arXiv:1505.05245 and arXiv:2007.11150), r²SCAN put the d states of Zn and Cd 1.6 to 3.2 eV too high.", "Energies are from the Fermi level, and states are counted down to −12 eV, or −17 for Cd 4d. A shell may have gaps between its marks, so its centre is a mean and needn't be a level. Weight in a distant band can pull a mark far out, and the centre too.", "In reality the 5f states of Pa are much changed by spin–orbit coupling and by correlation, which are left out, so their figures are only a rough guide.", "Densities of states are of both spins, and are converged to about 5%, except beside narrow peaks and in dips. Those at the Fermi level are averaged over about 0.1 eV, so beside a steep edge they take in its tail.", "The rest of the states lies in shells that aren't named, such as most elements' outer s, or in no orbital, as between the atoms. Most metals' empty p shells aren't projected on, so their neighbours' counts and shares take in part of that weight.", "The d shell of Pa is wide enough to take in part of the neighbours' states, so its weight in the filled states and at the Fermi level can be too high.", "The remaining notes are on the crystal's structure and ground state.", "Few compounds of Pa have been made, so a missing competing phase is likelier than usual.", "Without a U, r²SCAN can turn an insulating oxide or halide with moments into a metal.", "r²SCAN can give a metal moments that are too large, or that the real one lacks, and can choose the wrong order."], "caution": "The crystal's structure or ground state is in some doubt; see the notes after the results.", "structure": {"cell": {"a": 6.667, "c": 16.617}, "sites": [["Na", "3a", 0, 0, 0], ["Na", "9e", 0.5, 0, 0], ["Cd", "9d", 0.5, 0, 0.5], ["Pa", "3b", 0, 0, 0.5], ["O", "6c", 0, 0, 0.2361], ["O", "18h", 0.1556, 0.8444, 0.5765]], "relaxed_in": "r²SCAN", "starting_structure": "a calculated one from the Alexandria database"}, "values": {"filled_shells": {"Cd 4d": {"electrons_per_atom": 9.9, "centre_eV": -6.58, "lower_mark_eV": -6.9, "upper_mark_eV": -5.3}, "Pa 6d": {"electrons_per_atom": 1.7, "centre_eV": -3.21, "lower_mark_eV": -4.9, "upper_mark_eV": -1.9}, "Pa 5f": {"electrons_per_atom": 1.6, "centre_eV": -1.6, "lower_mark_eV": -3.1, "upper_mark_eV": -0.6}, "O 2p": {"electrons_per_atom": 5.0, "centre_eV": -1.75, "lower_mark_eV": -3.9, "upper_mark_eV": -0.4}}, "states_at_the_fermi_level_per_eV_per_atom": 0.23, "mean_states_per_eV_per_atom_in_ranges_from_the_fermi_level": {"−1.5 to 0 eV": 0.86, "−0.3 to 0 eV": 0.54, "0 to 0.3 eV": 0.21, "0 to 1.5 eV": 0.042}, "shares_at_the_fermi_level_percent": {"O 2p": 85, "Cd 4d": 9, "Pa 6d": 1, "Pa 5f": 1, "the rest": 4}, "states_at_the_fermi_level_per_eV_per_atom_of_its_element": {"Cd 4d": 0.11, "Pa 6d": 0.039, "Pa 5f": 0.033, "O 2p": 0.4}}, "ground_state": {"method": "r²SCAN", "program": "our DFT code", "energy_above_hull_meV_per_atom": 40, "magnetic_order": "ferromagnetic", "kind_of_order_is_decided_in_this_method": false}, "notes_on_the_results": {"notes": ["Within 1.5 eV of the Fermi level the density of states, per eV and atom and averaged over about 0.1 eV, is highest (1.29) at −0.40 eV. It stays above half of that from −1.23 to −0.18 eV. Within 1.5 eV of the Fermi level it is lowest (0.000) at the upper end of that range.", "The remaining notes are on the crystal's structure and ground state.", "The magnetic order is undecided, since the lowest states are too close to rank with confidence.", "The ground state's Fermi level lies about 0.2 eV below a gap of about 2.7 eV, with 1 hole between them for every 16 atoms.", "Spin–orbit coupling takes the ground state's density of states at the Fermi level from 0.23 to 0.30 per eV per atom."]}, "run_times": {"this_property": ["Our DFT code, r²SCAN single point with density of states (16 atoms, 7×7×7 k-mesh, 12×12×12 k-mesh for the density of states, spin-polarised): 84 s on 16 vCPUs (Intel Xeon)."]}}